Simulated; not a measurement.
{"material": "Cu3Sn", "space_group": "Pmmn (59)", "method": "Plane-wave PAW DFT in our DFT code, on a perfect, fully ordered crystal, which may really be disordered, or stable only at another pressure or temperature. The main method, r²SCAN, relaxed it at 0 K within its space group, and searched its primitive cell for a lower electronic or magnetic state. Its Fermi surface is in r²SCAN, PBEsol, LAK (the meta-GGA of Lebeda, Aschebrock and Kümmel), HSE06 and r²SCAN with spin–orbit coupling, all from that structure and any moments, with no further search. Spin–orbit coupling is left out unless it's named. The interpolated bands were cut into sheets at a row of energies, for a thermal mean at 295 K, and Chambers's formula was summed over the electrons' semiclassical orbits on them, without magnetic breakdown. Except in any section on phonons, the scattering isn't calculated. Every state is assumed to have either the same mean free path λ or the same relaxation time, whose size then cancels from the weak-field Hall coefficient. In r²SCAN, PBEsol, LAK, HSE06 and r²SCAN with spin–orbit coupling the sheets are the program's coarser ones, since the run with the usual ones failed. The Hall tensors for assumed scattering in r²SCAN, PBEsol, LAK, HSE06 and r²SCAN with spin–orbit coupling, at 295 K, and any bands' parts of them, come instead from further runs, in which our own code summed the weak-field limit of Chambers's formula over the sheets' triangles, with no orbits. Those sheets were cut at the usual accuracy, though in r²SCAN, PBEsol, LAK, HSE06 and r²SCAN with spin–orbit coupling without the program's optional refinement.", "definitions": "The Hall tensor R is that of E = (R B) × J, and is negative for electrons. Its mean is a third of its trace. The Hall density is 1/|eR|, from that mean, and counts the carriers only for a single round pocket. ρλ is the resistivity times an equal path, and its mean is that of the mean conductivity. The Hall mobility is the size of the mean R over the mean resistivity, so in an anisotropic metal it mixes directions. It's left out where the anisotropy is extreme, or puts it above the mobility for every choice of axes. The ballistic conductance is per area of the named plane. x lies along a, y in the plane of a and b, and z at right angles to both.", "tests": "Our tests, as shares of a Hall tensor's largest component (or of 0.5e-10 m³/C, if that is more), for assumed scattering: in the main method, finer meshes and sheets moved about 4,000 metals' tensors at 0 K by a median 0.3%, about one in 100 by over 10%, and the worst by 56%. Our own sum over the triangles stands in for the orbits where the usual sheets failed, where ρλ differs over tenfold between directions, or where the tensors at 0 and 295 K lie very far apart. In PBEsol, VASP with BoltzTraP2 repeated 131 cells of up to 8 atoms within a median 2.5% for equal paths and 5% for equal times, though a tenth were over about 20% off, and the worst 73%. The finer settings moved the mean transverse magnetoresistance at 100 T nm by a median 0.3% of itself and up to 20%, where it's over 0.001%. HSE06's k-mesh is twice as coarse as the others', and neither it nor the phonons' meshes were tested.", "lab_check": "Our Hall coefficients missed their lab check, which was fixed beforehand for equal paths. In 15 nonmagnetic compounds at room temperature, two of them silicides and none an aluminide, the main method's differed from the measured ones by a median 59%, with one sign wrong, and 5 of 14 elements' signs were wrong too. For equal times the compounds' differed by 57%, with no sign wrong. With the phonons' own scattering they differed by 39%, with no sign wrong, in the 14 that gave a value. Most of the measurements are of films or were read off figures, and three doubtful ones were left out. Other studies of three of our worst misses, which we looked for only afterwards, differ from those used by up to tenfold and lie nearer to ours, so these figures may overstate our errors up to twofold.", "series": ["The Cu–Sn system: Hall coefficients", "Crystals in Pmmn with 2 Sn and 2+4 X in the primitive cell: Hall coefficients", "Crystals in Pmmn with 2+4 Cu and 2 X in the primitive cell: Hall coefficients"], "doubts": ["Some of these results are doubtful; see the notes after them."], "with_the_phonons'_scattering": {"method": "The linearised Boltzmann equation was solved at 295 K, at each functional's own 0 K lattice and without spin–orbit coupling, with harmonic phonons and their couplings from density-functional perturbation theory. It leaves out thermal expansion, anharmonicity, defects and all other scattering. The mean free path is ρλ over the resistivity, averaged over three axes.", "by_method": {"r²SCAN": {"Hall_coefficient_1e-10_m3_C": {"field along a": 0.181, "field along b": 0.499, "field along c": 1.27, "mean": 0.65}, "resistivity_uohm_cm": {"along a": 5.4, "along b": 6.16, "along c": 6.89, "mean": 6.09}, "mean_free_path_nm": 15.9, "Hall_mobility_cm2_V_s": 11.0, "cell_lengths_A": [4.283, 5.469, 4.788]}}, "the_resistivity's_lab_check": "This method missed its lab check. At room temperature the main method differed from the measured phonon-limited resistivities of 10 compounds by a factor of 1.6 on average (7 too low). Studies of one compound can differ by 70%. It differed from 16 less certain values, most of which include defects' resistance, by a factor of 1.9 on average (15 too low)."}, "Hall_coefficient_at_295_K_for_assumed_scattering_1e-10_m3_C": {"r²SCAN": {"equal_mean_free_paths": {"field along a": 1.03, "field along b": 1.13, "field along c": 1.64, "mean": 1.27}, "equal_relaxation_times": {"field along a": 0.184, "field along b": 0.502, "field along c": 1.17, "mean": 0.618}}, "PBEsol": {"equal_mean_free_paths": {"field along a": 1.11, "field along b": 1.16, "field along c": 1.61, "mean": 1.29}, "equal_relaxation_times": {"field along a": 0.3, "field along b": 0.475, "field along c": 1.12, "mean": 0.633}}, "LAK": {"equal_mean_free_paths": {"field along a": 0.805, "field along b": 1.14, "field along c": 1.64, "mean": 1.19}, "equal_relaxation_times": {"field along a": 0.095, "field along b": 0.546, "field along c": 1.23, "mean": 0.622}}, "HSE06": {"equal_mean_free_paths": {"field along a": 1.01, "field along b": 0.982, "field along c": 1.73, "mean": 1.24}, "equal_relaxation_times": {"field along a": 0.362, "field along b": 0.615, "field along c": 1.35, "mean": 0.777}}, "r²SCAN with spin–orbit coupling": {"equal_mean_free_paths": {"field along a": 1.07, "field along b": 1.1, "field along c": 1.65, "mean": 1.27}, "equal_relaxation_times": {"field along a": 0.24, "field along b": 0.506, "field along c": 1.18, "mean": 0.643}}}, "its_mean_for_equal_paths": {"sign": "All 5 methods with a value have it positive, though they share that assumption.", "range_across_methods_1e-10_m3_C": 0.1, "as_percent_of_their_mean_size": 8.0}, "from_that_mean": {"r²SCAN": {"sign": "as of holes", "Hall_density_1e22_per_cm3": 4.92, "Hall_density_per_atom": 0.69, "Hall_mobility_for_each_nm_of_path_cm2_V_s": 1.31}, "PBEsol": {"sign": "as of holes", "Hall_density_1e22_per_cm3": 4.82, "Hall_density_per_atom": 0.676, "Hall_mobility_for_each_nm_of_path_cm2_V_s": 1.33}, "LAK": {"sign": "as of holes", "Hall_density_1e22_per_cm3": 5.23, "Hall_density_per_atom": 0.733, "Hall_mobility_for_each_nm_of_path_cm2_V_s": 1.23}, "HSE06": {"sign": "as of holes", "Hall_density_1e22_per_cm3": 5.04, "Hall_density_per_atom": 0.706, "Hall_mobility_for_each_nm_of_path_cm2_V_s": 1.24}, "r²SCAN with spin–orbit coupling": {"sign": "as of holes", "Hall_density_1e22_per_cm3": 4.9, "Hall_density_per_atom": 0.687, "Hall_mobility_for_each_nm_of_path_cm2_V_s": 1.3}}, "by_band_in_r²SCAN_for_equal_paths": {"about": "The bands near the Fermi level, upwards in energy, but for those with next to no part. Two that a screw axis sticks together on a face of the zone count as one.", "bands": [{"percent_of_the_conductivity": 19.3, "part_of_the_mean_Hall_coefficient_1e-10_m3_C": 1.21}, {"percent_of_the_conductivity": 80.7, "part_of_the_mean_Hall_coefficient_1e-10_m3_C": 0.058}]}, "magnetoresistance": {"about": "The rise of the resistivity in a field, in % and to no finer than 0.001, for equal paths. It depends only on the field times the path. A mean is over fields and currents along x, y and z. These values have no lab check.", "transverse_mean": {"r²SCAN": {"100 T nm": 2.5, "1000 T nm": 48.0}, "PBEsol": {"100 T nm": 2.5, "1000 T nm": 48.0}, "LAK": {"100 T nm": 2.5, "1000 T nm": 47.0}, "HSE06": {"100 T nm": 2.4, "1000 T nm": 46.0}, "r²SCAN with spin–orbit coupling": {"100 T nm": 2.8, "1000 T nm": 53.0}}, "longitudinal_mean": {"r²SCAN": {"100 T nm": 1.2, "1000 T nm": 22.0}, "PBEsol": {"100 T nm": 1.2, "1000 T nm": 23.0}, "LAK": {"100 T nm": 1.1, "1000 T nm": 22.0}, "HSE06": {"100 T nm": 1.1, "1000 T nm": 22.0}, "r²SCAN with spin–orbit coupling": {"100 T nm": 1.1, "1000 T nm": 21.0}}, "in_r²SCAN_at_100_T_nm": {"field along x": {"current along x": 0.93, "current along y": 3.8, "current along z": 4.0}, "field along y": {"current along x": 0.92, "current along y": 1.4, "current along z": 1.7}, "field along z": {"current along x": 1.6, "current along y": 3.1, "current along z": 1.2}}}, "Fermi_surface": {"r²SCAN": {"rho_lambda_1e-16_ohm_m2": {"along a": 9.49, "along b": 9.43, "along c": 10.3, "mean": 9.72}, "mean_speed_1e5_m_s": 11.1, "ballistic_conductance_1e15_S_m2": {"(001)": 0.734, "(100)": 0.744, "(010)": 0.8, "(110)": 0.795, "(101)": 0.783, "(011)": 0.757, "(111)": 0.778}}, "PBEsol": {"rho_lambda_1e-16_ohm_m2": {"along a": 9.45, "along b": 9.49, "along c": 10.3, "mean": 9.72}, "mean_speed_1e5_m_s": 10.7, "ballistic_conductance_1e15_S_m2": {"(001)": 0.733, "(100)": 0.75, "(010)": 0.798, "(110)": 0.793, "(101)": 0.785, "(011)": 0.755, "(111)": 0.777}}, "LAK": {"rho_lambda_1e-16_ohm_m2": {"along a": 9.54, "along b": 9.36, "along c": 10.4, "mean": 9.73}, "mean_speed_1e5_m_s": 11.1, "ballistic_conductance_1e15_S_m2": {"(001)": 0.73, "(100)": 0.737, "(010)": 0.802, "(110)": 0.796, "(101)": 0.778, "(011)": 0.756, "(111)": 0.778}}, "HSE06": {"rho_lambda_1e-16_ohm_m2": {"along a": 9.6, "along b": 9.74, "along c": 10.6, "mean": 9.95}, "mean_speed_1e5_m_s": 13.0, "ballistic_conductance_1e15_S_m2": {"(001)": 0.713, "(100)": 0.734, "(010)": 0.776, "(110)": 0.778, "(101)": 0.765, "(011)": 0.738, "(111)": 0.761}}, "r²SCAN with spin–orbit coupling": {"rho_lambda_1e-16_ohm_m2": {"along a": 9.51, "along b": 9.56, "along c": 10.4, "mean": 9.79}, "mean_speed_1e5_m_s": 11.0, "ballistic_conductance_1e15_S_m2": {"(001)": 0.728, "(100)": 0.741, "(010)": 0.789, "(110)": 0.79, "(101)": 0.778, "(011)": 0.75, "(111)": 0.773}}}, "at_0_K": {"Hall_coefficient_1e-10_m3_C": {"r²SCAN": {"equal_mean_free_paths": {"field along a": 1.07, "field along b": 1.11, "field along c": 1.67, "mean": 1.29}, "equal_relaxation_times": {"field along a": 0.182, "field along b": 0.503, "field along c": 1.16, "mean": 0.615}}}, "largest_change_of_a_component_with_finer_meshes_and_sheets_in_r²SCAN": {"equal_mean_free_paths": {"1e-10_m3_C": 0.001, "percent_of_the_largest_component": 0.1}, "equal_relaxation_times": {"1e-10_m3_C": 0.002, "percent_of_the_largest_component": 0.2}}}, "copper_calculated_likewise": {"Hall_coefficient_at_295_K_1e-10_m3_C": {"with_the_phonons'_scattering": {"r²SCAN": -0.399, "PBEsol": -0.389, "RPBE": -0.477}, "equal_mean_free_paths": {"r²SCAN": -0.357, "PBEsol": -0.358, "LAK": -0.35, "HSE06": -0.375}, "equal_relaxation_times": {"r²SCAN": -0.452, "PBEsol": -0.453, "LAK": -0.444, "HSE06": -0.472}}, "transverse_magnetoresistance_at_100_T_nm_percent": {"r²SCAN": 0.027, "PBEsol": 0.027, "LAK": 0.027, "HSE06": 0.028}}, "structure_in_r²SCAN": {"conventional_cell": {"lengths_A": [4.2833, 5.4686, 4.7876], "angles_deg": [90.0, 90.0, 90.0]}, "primitive_vectors_A": [[4.2833, 0.0, 0.0], [0.0, 5.4686, 0.0], [0.0, 0.0, 4.7876]], "fractional_sites": [["Cu", 0.0, 0.0, 0.201], ["Cu", 0.5, 0.5, 0.799], ["Cu", 0.0, 0.2531, 0.6552], ["Cu", 0.0, 0.7469, 0.6552], ["Cu", 0.5, 0.7531, 0.3448], ["Cu", 0.5, 0.2469, 0.3448], ["Sn", 0.0, 0.5, 0.1577], ["Sn", 0.5, 0.0, 0.8423]]}, "notes_on_the_results": {"doubts": ["In HSE06 the program warned of a possible lower state, with a gap or unpaired spins, though true metals can get that warning too. None was searched for."]}, "run_times": ["r²SCAN relaxation of the crystal, with a search for lower electronic states, in our DFT code (8 atoms): 171 s on 32 vCPUs (Intel Xeon).", "r²SCAN Fermi sheets at 295 K, with their orbits in a magnetic field, in our DFT code, in which at least one calculation stopped for want of memory: 178 s on 16 vCPUs (Intel Xeon).", "r²SCAN Fermi sheets at 295 K, with their orbits in a magnetic field, in our DFT code (8 atoms): 109 s on 16 vCPUs (Intel Xeon).", "r²SCAN Fermi sheets at 0 K, with their orbits in a magnetic field, in our DFT code, 2 runs (8 atoms): 64 to 70 s each on 16 vCPUs (AMD EPYC, Intel Xeon).", "PBEsol Fermi sheets at 295 K, with their orbits in a magnetic field, in our DFT code, in which at least one calculation stopped for want of memory: 88 s on 16 vCPUs (Intel Xeon).", "PBEsol Fermi sheets at 295 K, with their orbits in a magnetic field, in our DFT code (8 atoms): 39 s on 16 vCPUs (AMD EPYC).", "LAK Fermi sheets at 295 K, with their orbits in a magnetic field, in our DFT code, in which at least one calculation stopped for want of memory: 63 s on 16 vCPUs (AMD EPYC).", "LAK Fermi sheets at 295 K, with their orbits in a magnetic field, in our DFT code (8 atoms): 105 s on 16 vCPUs (Intel Xeon).", "HSE06 Fermi sheets at 295 K, with their orbits in a magnetic field, in our DFT code, in which at least one calculation stopped for want of memory: 278 s on 16 vCPUs (Intel Xeon).", "HSE06 Fermi sheets at 295 K, with their orbits in a magnetic field, in our DFT code (8 atoms): 44 s on 16 vCPUs (AMD EPYC 9R45).", "r²SCAN with spin–orbit coupling Fermi sheets at 295 K, with their orbits in a magnetic field, in our DFT code, in which at least one calculation stopped for want of memory: 470 s on 16 vCPUs (Intel Xeon).", "r²SCAN with spin–orbit coupling Fermi sheets at 295 K, with their orbits in a magnetic field, in our DFT code (8 atoms): 48 s on 16 vCPUs (AMD EPYC 9R45).", "r²SCAN phonons and their Hall coefficient, in our DFT code (8 atoms): 2,449 s on 32 vCPUs (Intel Xeon).", "r²SCAN Fermi sheets at 295 K, for the sum over their triangles, in our DFT code (8 atoms): 145 s on 16 vCPUs (Intel Xeon).", "PBEsol Fermi sheets at 295 K, for the sum over their triangles, in our DFT code (8 atoms): 73 s on 16 vCPUs (Intel Xeon).", "LAK Fermi sheets at 295 K, for the sum over their triangles, in our DFT code (8 atoms): 64 s on 16 vCPUs (Intel Xeon).", "HSE06 Fermi sheets at 295 K, for the sum over their triangles, in our DFT code (8 atoms): 82 s on 16 vCPUs (AMD EPYC).", "r²SCAN with spin–orbit coupling Fermi sheets at 295 K, for the sum over their triangles, in our DFT code (8 atoms): 84 s on 16 vCPUs (AMD EPYC)."]}